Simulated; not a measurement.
{"formula": "K2NiO2", "space_group": "I4/mmm", "property": "magnetic ordering temperature, exchange couplings and magnons", "method": {"name": "r²SCAN+U (U = 2.4 eV on Ni) fit to collinear orders' energies, with a classical Monte Carlo", "program": "The DFT code and UppASD 6.0.2", "known_error": "On oxides and fluorides with a U it was mostly too low, and came within a quarter of the measured ordering temperature for 7 of 9 in our first test but only 1 of 11 in a second, where it gave 0.1 to 2 times the measured one, and it was far too high for a ferromagnetic iodide."}, "notes": ["The couplings are from the energies of collinear orders, with the relaxed crystal held. 14 runs were made, in cells of up to 20 atoms. The k-meshes have 24 to 60 points.", "The Curie–Weiss temperature is much rougher than an ordering temperature, and can have the wrong sign where couplings compete.", "A coupling's neighbours are the number of such pairs that an atom of its first site has, on average.", "With the same couplings, quantum spins S would have mean-field and Curie–Weiss temperatures (S + 1)/S times as large as these classical ones.", "With a U the couplings and magnons may still be too strong. Classical spins order too low, which can hide that in the temperature.", "The remaining notes are on the crystal's structure and ground state.", "In our tests on oxides, the gap in r²SCAN with a U missed measured ones by 0.5 eV on average, and was about as often too wide as too narrow.", "r²SCAN+U can choose the wrong magnetic order, or give one to a crystal that really has none."], "caution": "Some of these results are doubtful; see the notes after them.", "values": {"neel_temperature_K": 6.3, "mean_field_temperature_K": 19, "curie_weiss_temperature_K": -29, "model_keeps_the_order": true, "magnon_bandwidth_meV": 4.9, "fastest_magnon_speed_km_per_s": 2.0, "mean_spins_with_what_they_induce_μB": {"Ni": 2.0}, "chief_couplings": [{"pair": "Ni–Ni", "distance_Å": 3.91, "neighbours": 4, "spins": "opposed", "J_meV": -1.54}, {"pair": "Ni–Ni", "distance_Å": 5.53, "neighbours": 4, "spins": "parallel", "J_meV": -0.32}, {"pair": "Ni–Ni", "distance_Å": 6.99, "neighbours": 8, "spins": "half opposed", "J_meV": -0.01}, {"pair": "Ni–Ni", "distance_Å": 7.83, "neighbours": 4, "spins": "parallel", "J_meV": 0.0}]}, "structure": {"cell": {"a": 3.913, "c": 12.846}, "sites": [["K", "4e", 0, 0, 0.3431], ["Ni", "2a", 0, 0, 0], ["O", "4e", 0, 0, 0.1321]], "relaxed_in": "r²SCAN+U (U = 2.4 eV on Ni)", "starting_structure": "a measured one from the Crystallography Open Database"}, "ground_state": {"method": "r²SCAN+U", "program": "dft", "energy_above_hull_meV_per_atom": 0, "magnetic_order": "antiferromagnetic"}, "notes_on_the_results": {"notes": ["They are fitted to E = −Σ J e·e over pairs of unit vectors, so a positive J favours parallel spins. There are 4 couplings, out to 7.8 Å, which take in those of longer bonds. The fit misses the energies by 0.00 meV per spin, where those energies span 6.2 meV per spin.", "All of one atom's couplings add up to: Ni +4.86 meV. In such a sum each counts as positive where it favours this order. In the model, parallel spins lie 6.2 meV per spin above this order, with the structure held.", "In the model this order is stable against every small turn, so no spiral, canting or other order lies lower.", "In one direction its order has next to no stiffness, since its layers or chains are hardly coupled or since couplings cancel, and a lone layer or chain of such spins never quite orders. So the Monte Carlo's figure is only an estimate: the temperature at which the order spreads across the finite sample that was simulated, or across one of its layers. Whether and where the real crystal orders would depend on its anisotropy and on quantum fluctuations, which are left out.", "The magnons are from linear spin-wave theory without anisotropy. The long waves' speed in the slowest direction couldn't be settled.", "The remaining notes are on the crystal's structure and ground state.", "The lowest calculated mixture of competing phases rests on the fitted energy of Ni, with which that metal's compounds are usually off by 0.1 eV for each of its atoms, and seldom by over 0.3. Alloys and other metal-rich compounds of Ni are left out in r²SCAN+U, and one of them might lower the mixture."]}, "run_times": {"this_property": ["r²SCAN+U single point, 12 runs (spin-polarised): from 9 s (10 atoms, 50 k-points) to 23 s (20 atoms, 24 k-points) on 4 vCPUs (AMD EPYC), summing to 2.9 min.", "r²SCAN+U single point, 2 runs (20 atoms, 36 k-points, spin-polarised): 6 to 10 s each on 16 vCPUs (AMD EPYC).", "UppASD, classical Heisenberg Monte Carlo temperature scan with the model's ground state and spin waves (2 spins and 20 couplings per cell, supercells of some thousands of spins): 55 s on 16 vCPUs (AMD EPYC).", "Together these used 31 vCPU-minutes."]}}